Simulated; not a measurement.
{"formula": "BaEu2Mn2O7", "space_group": "Cmcm", "property": "Mössbauer parameters", "of": {"nucleus": "151Eu"}, "method": {"name": "r²SCAN", "program": "dft", "known_error": "In our tests its isomer shifts missed 26 measured ones by 1.3 mm/s on average, of a range of 14."}, "notes": ["The parameters are for atoms at rest. Velocities are for the γ ray of 21.54 keV. They are calculated without the U, on the structure and in the magnetic order that r²SCAN+U gave. The coupling is eQVzz, for the ground level's tabulated quadrupole moment Q of +903 mb (Stone, IAEA, INDC(NDS)-0833, 2021).", "The isomer shift is against EuF₃, from the density at the nucleus by a straight line that is fitted to the measured shifts of 26 sites. It spreads the shifts of Eu(II) about half as widely again as they are measured. For Eu(III) it has held only in oxides and a fluoride. Beside Cl and Br, r²SCAN left that ion partly divalent, and its shift 4 mm/s too low. We haven't compared this nucleus's calculated couplings with measured ones.", "Spin–orbit coupling is left out, which can move the gradients at and beside Eu. In our tests it moved some heavy elements' by next to nothing, and Bi's in Bi₂Se₃ by over half.", "The gradients are those of the magnetic state, whose order, uneven filling of the orbitals or slight distortion can give a site a gradient or an asymmetry that the structure's symmetry forbids.", "In a metal, Eu that is really trivalent or of intermediate valence can come out too nearly divalent, with a shift that is several mm/s too low.", "The remaining notes are on the crystal's structure and ground state.", "r²SCAN can make the volume of a compound of divalent Eu 5% too small. It also binds trivalent Eu too weakly, by about 0.6 eV for each Eu atom beyond its usual error, in our test against measurement.", "r²SCAN+U can choose the wrong magnetic order, or give one to a crystal that really has none."], "caution": "The crystal's structure or ground state is in some doubt; see the notes after the results.", "values": {"sites": {"Eu": {"isomer_shift_mm_per_s": -4.1, "quadrupole_coupling_mm_per_s": null}}}, "structure": {"cell": {"a": 19.944, "b": 5.538, "c": 5.517}, "sites": [["Ba", "4c", 0, 0.2473, 0.25], ["Eu", "8g", 0.1835, 0.2361, 0.25], ["Mn", "8g", 0.1007, 0.7488, 0.25], ["O", "4c", 0, 0.7351, 0.25], ["O", "8e", 0.1021, 0, 0], ["O", "8e", 0.3891, 0, 0], ["O", "8g", 0.2027, 0.7857, 0.25]], "relaxed_in": "r²SCAN+U (U = 1.7 eV on Mn)", "starting_structure": "a calculated one from the Materials Project"}, "ground_state": {"method": "r²SCAN+U", "program": "dft", "energy_above_hull_meV_per_atom": 0, "magnetic_order": "ferromagnetic", "kind_of_order_is_decided_in_this_method": false}, "notes_on_the_results": {"notes": ["At Eu the calculation gives a quadrupole coupling eQVzz of −16.40 mm/s, from Vzz = −13.1 at 21° to its shortest bond (to O) and η = 0.02, with Vzz in 10²¹ V/m².", "No quadrupole coupling is given as a value, since the f shell isn't half full, and this calculation can't be relied on for which of its orbitals are filled.", "No hyperfine field is given, since in our tests at Eu and Gd its contact part was 3 to 8 times the whole measured field.", "The remaining notes are on the crystal's structure and ground state.", "Its Eu has a moment of about 6 μB, which marks it as trivalent, or nearly so. The real trivalent ion has no moment in its ground state, since its orbital moment, which is left out here, cancels its spin. r²SCAN+U also puts its one empty majority-spin 4f level at or just above the Fermi level, which closes any real gap or makes it far too narrow.", "The magnetic order is undecided, since the lowest states are too close to rank with confidence.", "The electrons with a U may settle in several states, and this is the lowest that a search found in this cell.", "r²SCAN puts europium's filled 4f states too high, which often closes a gap, and then makes its magnetic order unreliable. In that functional the crystal's electrons nearly fill whole bands, so the real one may well be a semiconductor."]}, "run_times": {"this_property": ["r²SCAN single point (24 atoms, 32 k-points, spin-polarised): 2.2 min on 4 vCPUs (AMD EPYC).", "r²SCAN single point (24 atoms, 320 k-points, spin-polarised): 3.3 min on 16 vCPUs (AMD EPYC).", "r²SCAN single point with electric field gradients, 2 runs (24 atoms, spin-polarised): 3.9 min (320 k-points) and 8.8 min (720 k-points) on 16 vCPUs (AMD EPYC).", "Together these used 4.4 vCPU-hours."]}}